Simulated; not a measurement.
{"formula": "C2H8Br3CuNO", "space_group": "P-1", "property": "surface energy and band edges", "of": {"face": "(1 0 0)", "termination": "H, with Br at 0.12 Å beneath it as cut"}, "method": {"name": "r²SCAN+rVV10 on a slab", "program": "dft"}, "notes": ["The cut breaks 3.1 Cu–Br (2.42 Å) bonds per nm², besides 3.1 H–Br (2.39 Å) contacts, for the two new faces together.", "The slab is bare and stoichiometric. A learned potential (PET-OMat) chose its cut and starting positions, from which r²SCAN+rVV10 relaxed it.", "The remaining notes are on the crystal's structure and ground state.", "r²SCAN binds monovalent Cu in halides too weakly against divalent Cu and the metal, by 0.3 to 0.5 eV for each Cu atom in our tests against measurement. So it makes the real CuCl, CuBr and CuI unstable, and halides with less Cu too stable.", "Without a U, the gap in r²SCAN+rVV10 of a compound with moments on an open d shell can be several times too narrow.", "r²SCAN+rVV10 can choose the wrong magnetic order, or give one to a crystal that really has none."], "caution": "Some of these results are doubtful; see the notes after them.", "values": {"surface_energy_J_per_m2": null, "ionisation_energy_eV": null, "electron_affinity_eV": null}, "structure": {"cell": {"a": 6.387, "b": 8.044, "c": 8.728, "alpha": 67.7, "beta": 79.31, "gamma": 78.27}, "sites": [["N", "2i", 0.2257, 0.2517, 0.4934], ["H", "2i", 0.0557, 0.3572, 0.2072], ["H", "2i", 0.1072, 0.3211, 0.5538], ["H", "2i", 0.1337, 0.3703, 0.7833], ["H", "2i", 0.1648, 0.1483, 0.4828], ["H", "2i", 0.2086, 0.5367, 0.0912], ["H", "2i", 0.3487, 0.1929, 0.5674], ["H", "2i", 0.3808, 0.4761, 0.3472], ["H", "2i", 0.4383, 0.2926, 0.2724], ["Cu", "2i", 0.239, 0.9283, 0.1096], ["C", "2i", 0.1361, 0.4609, 0.216], ["C", "2i", 0.3117, 0.3739, 0.3271], ["O", "2i", 0.0144, 0.4202, 0.7158], ["Br", "2i", 0.1282, 0.9114, 0.8604], ["Br", "2i", 0.2789, 0.874, 0.3949], ["Br", "2i", 0.4185, 0.2493, 0.9419]], "relaxed_in": "r²SCAN+rVV10", "starting_structure": "a calculated one from the Materials Project", "slab": {"atoms": 128, "thickness_A": 12.4, "surface_cell": {"a": 9.36, "b": 13.93, "gamma": 95.0}}}, "ground_state": {"method": "r²SCAN+rVV10", "program": "dft", "energy_above_hull_meV_per_atom": 91, "magnetic_order": "antiferromagnetic"}, "notes_on_the_results": {"notes": ["More than 3.5 Å below the face, neighbouring atoms move 0.5 Å against each other as the slab relaxes, so it may no longer be a piece of this crystal. So its figures are unreliable, and none is given as a value."], "on_the_method": {"known_error": "None applies, since it gives no value."}}, "run_times": {"this_property": ["The learned potential PET-OMat, first guess at the structure, which DFT may not use (64 atoms): 16 s on 4 vCPUs (Intel Xeon).", "The learned potential PET-OMat, screening and relaxations of candidate slabs, 6 runs: from 8 s (at most 96 atoms) to 34 min (at most 200 atoms, 12 faces) on 16 vCPUs (AMD EPYC), summing to 59 min.", "r²SCAN+rVV10 relaxation in a fixed cell, 7 runs (6 k-points, spin-polarised, cell with vacuum): from 2.9 min (128 atoms, 11 steps) to 8.1 min (192 atoms, 9 steps) on 16 vCPUs (Intel Xeon), summing to 44 min.", "r²SCAN+rVV10 single point, 13 runs (spin-polarised): from 46 s (64 atoms, 54 k-points) to 3.8 min (192 atoms, 12 k-points, cell with vacuum) on 16 vCPUs (Intel Xeon), summing to 24 min.", "r²SCAN+rVV10 single point with band energies, 5 runs (spin-polarised): from 23 s (64 atoms, 12 k-points, bands at 1 k-point) to 6.8 min (192 atoms, 9 k-points, bands at 14 k-points, cell with vacuum) on 16 vCPUs, summing to 15 min.", "HSE06 single point with band energies (64 atoms, 12 k-points, bands at 3 k-points, spin-polarised): 2.0 min on 32 vCPUs (Intel Xeon).", "HSE06 single point, 3 runs (128 atoms, 4 k-points, spin-polarised, cell with vacuum): 5.8 to 12 min each on 16 vCPUs (Intel Xeon), summing to 28 min.", "Together these used 46 vCPU-hours.", "These runs were for 4 cuts of its faces together."]}}